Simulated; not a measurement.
{"formula": "NaNbO3", "space_group": "R3c", "property": "Pockels effect", "method": {"name": "r²SCAN perturbation theory for χ⁽²⁾, the Raman tensors, the Born charges and the vibrations at Γ, in a clamped cell at 0 K and at low optical frequency", "program": "The DFT code, with our own scripts for combining those by Veithen, Gonze and Ghosez's formula", "known_error": "In our tests on ten bulk crystals with gaps over 1.5 eV in r²SCAN, a main entry was typically 16% from the measured one and 0.6 to 1.3 times it, but three or four times off against films of AlN and GaN, and other entries were rougher."}, "notes": ["r is in Voigt's notation, with x along a and z along c. Symmetry gives the entries that aren't listed, and all change sign in the inverted crystal.", "Each largest value is over all polarisations of the light and directions of the field. The field's sense, which isn't given, is the one that makes r positive, and its parts' signs follow that.", "A field E changes the refractive index n by −n³rE/2.", "A direction in square brackets is a lattice vector's.", "The remaining notes are on the crystal's structure and ground state.", "In a wide-gap oxide of Ti, V, Nb, Ta, Mo or W, the gap in r²SCAN is typically 0 to 15% below the measured edge of absorption, by our tests."], "values": {"largest_r_pm_per_V": 40.9, "largest_n3r_pm_per_V": 417, "largest_n3r_over_the_permittivity_along_the_field_pm_per_V": 12.1, "of_the_largest_r": {"light_polarised": "at θ = 43° from z and φ = −30° from x", "field": "at θ = 51° from z and φ = −30° from x", "electrons_part_pm_per_V": 3.43, "ions_part_pm_per_V": 37.5, "clamped_permittivity_along_the_field": 38.1, "vibrations_that_give_most": [{"frequency_cm-1": 234, "part_pm_per_V": 10.2, "kinetic_energy": "62% on O and 36% on Nb"}, {"frequency_cm-1": 101, "part_pm_per_V": 8.14, "kinetic_energy": "87% on O"}, {"frequency_cm-1": 266, "part_pm_per_V": 7.01, "kinetic_energy": "70% on O and 29% on Nb"}]}, "of_the_largest_n3r_over_the_permittivity": {"light_polarised": "along [1 −1 1]", "field": "at θ = 24° from z and φ = −30° from x", "refractive_index": 2.156, "r_pm_per_V": 37.6, "electrons_part_pm_per_V": 3.65, "ions_part_pm_per_V": 34.0, "clamped_permittivity_along_the_field": 31.3, "vibrations_that_give_most": [{"frequency_cm-1": 266, "part_pm_per_V": 11.0, "kinetic_energy": "70% on O and 29% on Nb"}, {"frequency_cm-1": 234, "part_pm_per_V": 4.89, "kinetic_energy": "62% on O and 36% on Nb"}]}, "r_pm_per_V": {"r33": 34.3, "r51": 26.9, "r13": 16.1, "r22": 10.5}, "electrons_parts_pm_per_V": {"r33": 3.85, "r51": 1.82, "r13": 1.69, "r22": 0.6}, "ions_parts_pm_per_V": {"r33": 30.4, "r51": 25.1, "r13": 14.4, "r22": 9.91}, "refractive_indices_for_light_polarised": {"across c": 2.211, "along c": 2.131}}, "structure": {"cell": {"a": 5.488, "c": 13.77}, "sites": [["Na", "6a", 0, 0, 0], ["Nb", "6a", 0, 0, 0.2396], ["O", "18b", 0.0988, 0.3366, 0.3066]], "relaxed_in": "r²SCAN", "starting_structure": "a measured one from the Crystallography Open Database"}, "ground_state": {"method": "r²SCAN", "program": "dft", "energy_above_hull_meV_per_atom": 0, "magnetic_order": "none"}, "notes_on_the_results": {"notes": ["The electrons' response keeps r²SCAN's own gap, which is about 3.3 eV on its k-mesh, though a mesh can miss the band edges. The cell is clamped, as above its acoustic resonances, so the part that a piezoelectric strain adds is left out.", "The product n³r is largest for about the same light and field as r."]}, "run_times": {"this_property": ["r²SCAN DFPT Raman tensors and χ⁽²⁾ with their ground state (10 atoms, 3×3×3 k-mesh, 4×4×4 k-mesh for the density and further k-points of its own for the field's response): 25 s on 16 vCPUs (AMD EPYC).", "r²SCAN DFPT Γ-point phonons, permittivity and Born charges with their ground state (10 atoms, 108 k-points, further k-points of its own for the field's response): 39 s on 4 vCPUs (Intel Xeon 6975P-C).", "Together these used 9.3 vCPU-minutes."]}}